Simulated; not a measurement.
{"series": "Guests making the same hops into vacancies of amorphous Ta₄N₅, in which only the guest changes", "guest": "Ti", "host": "amorphous Ta₄N₅", "what": "One Ti atom on a site of Ta, hopping into a vacancy of that site's element beside it. A real glass needn't diffuse by vacancies, which can close up, above all when it's warm.", "method": "Plane-wave PAW DFT in our DFT code, in neutral cells at the host's own lattice, with a Gaussian smearing of 0.1 eV and no vibrational terms. r²SCAN relaxed the atoms to about 0.025 eV/Å, and ran climbing-image elastic bands to 0.06, at the one k-point (¼, ¼, ¼) and without the program's default test that a top has only one unstable direction. Its energies are single points with a search for lower electronic states, on a shifted 2×2×2 mesh, with a smooth cutoff centred on 510 eV, and are extrapolated to no smearing. PBEsol and RPBE have the same structures, scaled to the host's volume in that functional, with no relaxation or search of their own, so a very low barrier can come out negative. They start from r²SCAN's state, or for a foreign guest from V to Ni afresh, with a moment on it.", "search": "The learned potential PET-MAD-S 1.6 tried 24 random vacancies, each with up to three of its nearest like atoms. 24 stayed open at both ends of a hop with a barrier, and each took its easiest such hop. r²SCAN ran 12 of them for the host's own atom, and these are among those that it confirmed. So they aren't a fair sample of all its sites, and probably favour that atom over a guest. A guest starts from that atom's band. The potential also relaxed three bowed paths for it, and r²SCAN ran the lowest that went another way, if that was about as low. Other neighbours' hops, and the vacancy's way back round the guest, weren't tried.", "definitions": "The substitution energy is that of exchanging a host atom for the guest, with both elements as reservoirs. It and the binding count from any lower state to which the host relaxed once its atom was put back (host_settled_by_eV). A vacancy's formation energy is against its own element too. The binding is positive where the guest makes the vacancy cheaper to form. The barrier is the path's top over its start. The activation over the host's own atom is the guest's barrier, less that atom's on the same hop and less the binding. An element's reference is its crystal, relaxed in each functional: hexagonal close-packed Ti; body-centred cubic Ta. A rate is (kT/h) exp(−barrier/kT), with that prefactor assumed, for a guest that is already at the start. It ignores the hop back, and so is no rate of diffusion. Neighbours lie within 0.45 Å of the sum of the two covalent radii. Charges and volumes are Bader's, and are null where the program warned of unstable basins at or beside the guest, and for Be, whose charges proved erratic. Moments are Hirshfeld's, and in a host that is otherwise no magnet a small one on the cell alone may be an artefact. atoms_near lists those within 3.6 Å of the guest, by their x, y and z from it in Å. band is at the one k-point, and gives each image's distance of the guest from its start in Å, and its energy in eV. Of the other bands, an unfinished one was usually stopped as too high, so its top is no saddle, and one to no well ends under 0.05 eV below its top. band's_warnings are the program's own codes. estimated_change_at_a_relaxed_volume_eV comes from the pressures and the bulk modulus, and isn't included in any value.", "lab_check": "This sort of host hasn't been checked. In metallic glasses, changes between guests in the main method's mean activation over the host's own atom missed those in measured activation energies of diffusion by 105% of their size.", "known_errors": "Sites differ, and one guest's barriers in one host scatter by a median 60% of their mean. A missed path leaves a barrier too high. Twice as many bowed paths from another seed moved 48 barriers by a mean of 0.000 eV (0.0% of their mean size). Going from the one k-point to the mesh moved 1309 barriers of voids and vacancies by a mean of 0.05 eV (5% of their mean size), and a 3×3×3 mesh then moved 16 voids' barriers by a mean of 0.02 eV (1% of their mean size). VASP's r²SCAN, on the same structures, differed from 23 barriers by a mean of 0.005 eV (0.5% of their mean size). The test of a top's order left 13 voids' barriers unchanged, 12 of them in metallic glasses. Three more, in trial cells of nitrides, gave no comparison, as the repeat found a lower start. No larger cell was tried.", "the_host": {"cells": "3 periodic cells with no surface, chosen from four or five for a low energy and no strong Bragg peak, though so small a cell can be partly ordered or demixed. Learned potentials quenched them from the melt (NEP89, under 1 GPa, at about 600 K/ps), with springs to keep hot anions from pairing. The learned PET-MAD-S 1.6 annealed each briefly and kept whichever of 330 or more local disturbances, swaps of unlike atoms among them, lowered it, and r²SCAN relaxed it to about zero stress. Such a glass can still settle further, and a deposited film can be more porous, less pure or crystalline.", "atoms_in_a_cell": {"N": 65, "Ta": 52}, "in_r²SCAN_without_spin": {"density_g_cm3": 12.26, "one_cell's_rough_bulk_modulus_GPa": 240, "states_at_the_Fermi_level_per_eV_and_atom": 0.22, "mean_Bader_charges_e": {"N": -1.66, "Ta": 2.08}}}, "over_the_hops": {"on_Ta_sites": {"substitution_energy_eV": {"count": 4, "mean": {"r²SCAN": -1.18, "PBEsol": -1.04, "RPBE": -1.08}, "r²SCAN's_range": [-1.48, -0.95], "r²SCAN's_standard_error": 0.11, "methods'_agreement_beyond_0.05_eV": {"on_each_member's_sign": {"agree": 4, "disagree": 0}, "on_each_pair's_order": {"agree": 5, "disagree": 0, "too_close_to_tell": 1}}}, "activation_over_the_host's_own_atom_eV": {"count": 3, "mean": {"r²SCAN": -0.2, "PBEsol": -0.22, "RPBE": -0.26}, "r²SCAN's_range": [-0.23, -0.15], "r²SCAN's_standard_error": 0.02, "methods'_agreement_beyond_0.05_eV": {"on_each_member's_sign": {"agree": 3, "disagree": 0}, "on_each_pair's_order": {"agree": 0, "disagree": 0, "too_close_to_tell": 3}}}}}, "hops": [{"hop": 1, "cell": 1, "between_sites_of": "Ta", "substitution_energy_eV": {"r²SCAN": -1.13, "PBEsol": -0.97, "RPBE": -1.02}, "activation_over_the_host's_own_atom_eV": {"r²SCAN": -0.21, "PBEsol": -0.23, "RPBE": -0.26}, "barrier_of_the_host's_own_atom_eV": {"r²SCAN": 1.34, "PBEsol": 1.49, "RPBE": 1.34}, "vacancy's_formation_energy_with_no_guest_eV": {"PBEsol": 1.95, "RPBE": 0.97}, "in_r²SCAN": {"with_no_vacancy": {"distance_from_the_site_Å": 0.1, "neighbours": {"N": {"count": 6, "shortest_Å": 1.97, "mean_Å": 2.14}, "Ta": {"count": 10, "shortest_Å": 2.88, "mean_Å": 3.29}}, "charge_e": 1.91, "volume_Å³": 8.2, "moment_μB": 0.0}, "at_the_start": {"neighbours": {"N": {"count": 6, "shortest_Å": 1.91, "mean_Å": 2.17}, "Ta": {"count": 10, "shortest_Å": 2.98, "mean_Å": 3.4}}, "charge_e": 2.01, "volume_Å³": 8.5, "moment_μB": 0.0, "atoms_near": "N -1.32 1.19 -0.70; N -0.13 -1.19 1.62; N 0.26 1.36 1.56; N 1.54 1.13 -0.91; N -1.04 -2.03 -0.71; N 1.75 -1.61 -0.80; Ta 0.42 -2.91 0.50; Ta 0.05 2.76 -1.35; N -0.19 -0.48 -3.07; Ta 2.03 2.20 0.91; Ta 0.76 0.06 3.06; Ta 1.39 0.98 -3.07; Ta -1.77 1.03 -2.87; Ta 3.46 -0.12 -0.73"}, "at_the_top": {"neighbours": {"N": {"count": 5, "shortest_Å": 1.87, "mean_Å": 2.14}, "Ta": {"count": 10, "shortest_Å": 3.07, "mean_Å": 3.44}}, "charge_e": 2.03, "volume_Å³": 9.0, "moment_μB": 0.0, "atoms_near": "N -0.77 1.39 -0.99; N 0.49 -1.27 1.51; N 0.80 1.42 1.33; N -0.39 -1.89 -0.92; N -2.11 -0.07 1.49; N 2.22 1.32 -1.20; Ta 1.19 -2.82 0.18; Ta -1.28 -1.47 2.48; Ta 1.49 0.12 2.81; N 2.51 -1.61 -1.10; Ta 0.65 2.86 -1.62; N 0.51 -0.39 -3.31; Ta 2.61 2.20 0.59; Ta -1.08 1.12 -3.14; Ta -1.64 1.48 2.74; N -1.81 2.81 1.27"}, "moving_most_across_the_top": "the guest", "at_the_end": {"neighbours": {"N": {"count": 5, "shortest_Å": 1.94, "mean_Å": 2.07}, "Ta": {"count": 10, "shortest_Å": 2.94, "mean_Å": 3.37}}, "charge_e": 2.0, "volume_Å³": 8.6, "moment_μB": 0.0}, "jump_Å": 1.82, "neighbours_left_behind": 8, "other_atoms_that_moved_over_1_Å": [], "band": [[0.0, 0.0], [0.1, 0.08], [0.4, 0.47], [0.8, 0.9], [1.2, 0.5], [1.3, 0.42], [1.5, 0.43], [1.8, 0.3]], "moved_with_spin": false, "rise_in_the_cell's_pressure_from_start_to_top_GPa": 0.36, "estimated_change_at_a_relaxed_volume_eV": {"barrier": 0.01}}}, {"hop": 2, "cell": 1, "between_sites_of": "Ta", "no_barrier": "The guest hardly rests at its start, as its path rises by under 0.05 eV, on the band or in the single points.", "no_binding": "The pair falls from its start with hardly any barrier, so that is no resting place.", "substitution_energy_eV": {"r²SCAN": -0.95, "PBEsol": -0.83, "RPBE": -0.88}, "barrier_of_the_host's_own_atom_eV": {"r²SCAN": 0.24, "PBEsol": 0.23, "RPBE": 0.36}, "vacancy's_formation_energy_with_no_guest_eV": {"r²SCAN": 3.36, "PBEsol": 3.97, "RPBE": 2.84}, "in_r²SCAN": {"with_no_vacancy": {"distance_from_the_site_Å": 0.0, "neighbours": {"N": {"count": 5, "shortest_Å": 2.1, "mean_Å": 2.21}, "Ta": {"count": 10, "shortest_Å": 2.73, "mean_Å": 3.25}}, "charge_e": 1.54, "volume_Å³": 10.1, "moment_μB": 0.0}, "at_the_start": {"neighbours": {"N": {"count": 5, "shortest_Å": 1.89, "mean_Å": 2.21}, "Ta": {"count": 9, "shortest_Å": 2.86, "mean_Å": 3.31}}, "charge_e": 1.69, "volume_Å³": 10.1, "moment_μB": 0.2, "cell's_moment_μB": 0.3, "atoms_near": "N 0.68 -1.74 -0.30; N 1.47 0.20 1.48; N -2.04 -0.73 0.33; N -0.92 -0.06 -2.23; N 1.47 1.87 -0.70; Ta 0.89 1.04 -2.51; Ta -2.54 1.25 0.44; Ta -2.06 -1.58 -1.51; Ta 2.12 -2.07 -1.35; Ta 2.27 2.14 1.19; N -0.45 -1.30 3.20; Ta 0.91 0.09 3.38; N 2.02 -0.72 -2.83"}}}, {"hop": 3, "cell": 3, "between_sites_of": "Ta", "substitution_energy_eV": {"r²SCAN": -1.17, "PBEsol": -1.08, "RPBE": -1.06}, "activation_over_the_host's_own_atom_eV": {"r²SCAN": -0.15, "PBEsol": -0.1, "RPBE": -0.25}, "barrier_of_the_host's_own_atom_eV": {"r²SCAN": 0.69, "PBEsol": 0.67, "RPBE": 0.8}, "vacancy's_formation_energy_with_no_guest_eV": {"r²SCAN": 1.88, "PBEsol": 2.37, "RPBE": 1.44}, "in_r²SCAN": {"with_no_vacancy": {"distance_from_the_site_Å": 0.0, "neighbours": {"N": {"count": 5, "shortest_Å": 1.98, "mean_Å": 2.09}, "Ta": {"count": 9, "shortest_Å": 2.79, "mean_Å": 3.19}}, "charge_e": 1.77, "volume_Å³": 8.6, "moment_μB": 0.0}, "at_the_start": {"neighbours": {"N": {"count": 5, "shortest_Å": 1.91, "mean_Å": 2.07}, "Ta": {"count": 8, "shortest_Å": 2.91, "mean_Å": 3.24}}, "charge_e": 1.91, "volume_Å³": 8.7, "moment_μB": 0.1, "cell's_moment_μB": 0.6, "atoms_near": "N 1.10 0.00 -1.56; N -0.08 1.44 1.33; N 1.12 -0.79 1.45; N -0.93 -2.02 0.01; N -1.14 1.47 -1.32; Ta -2.61 -1.09 0.68; Ta 0.28 -2.53 1.56; Ta 0.48 0.24 2.97; Ta 0.02 0.96 -2.92; Ta -2.82 1.44 -0.22; N 2.62 2.07 0.33; Ta 1.94 -1.53 -2.45; N -2.86 0.79 1.85"}, "at_the_top": {"neighbours": {"N": {"count": 6, "shortest_Å": 1.89, "mean_Å": 2.24}, "Ta": {"count": 8, "shortest_Å": 2.95, "mean_Å": 3.31}}, "charge_e": 2.0, "volume_Å³": 8.9, "moment_μB": 0.0, "atoms_near": "N 0.73 -0.10 -1.75; N -0.64 1.23 1.29; N 0.71 -0.99 1.47; N -1.63 1.30 -1.37; N -1.38 -2.16 -0.03; N 1.97 1.78 0.27; Ta -0.05 0.07 2.95; Ta -0.21 -2.70 1.51; Ta -0.50 0.79 -3.01; Ta 0.70 2.69 1.75; N 2.72 -1.65 -1.00; Ta -3.06 -1.29 0.61; Ta 1.46 -1.73 -2.55; Ta -3.31 1.25 -0.29; N 0.29 2.65 -2.41"}, "moving_most_across_the_top": "the guest", "at_the_end": {"neighbours": {"N": {"count": 5, "shortest_Å": 1.87, "mean_Å": 2.02}, "Ta": {"count": 8, "shortest_Å": 3.0, "mean_Å": 3.34}}, "charge_e": 2.08, "volume_Å³": 8.2, "moment_μB": 0.0}, "jump_Å": 1.68, "neighbours_left_behind": 5, "other_atoms_that_moved_over_1_Å": [], "band": [[0.0, 0.0], [0.6, 0.28], [1.0, -0.12], [1.2, -0.43], [1.5, -0.69], [1.6, -0.8], [1.7, -0.83]], "moved_with_spin": false, "rise_in_the_cell's_pressure_from_start_to_top_GPa": -0.29, "estimated_change_at_a_relaxed_volume_eV": {"barrier": -0.01}}}, {"hop": 4, "cell": 3, "between_sites_of": "Ta", "substitution_energy_eV": {"r²SCAN": -1.48, "PBEsol": -1.29, "RPBE": -1.34}, "activation_over_the_host's_own_atom_eV": {"r²SCAN": -0.23, "PBEsol": -0.33, "RPBE": -0.28}, "barrier_of_the_host's_own_atom_eV": {"r²SCAN": 1.38, "PBEsol": 1.4, "RPBE": 1.28}, "vacancy's_formation_energy_with_no_guest_eV": {"r²SCAN": 1.38, "PBEsol": 1.85, "RPBE": 1.02}, "in_r²SCAN": {"with_no_vacancy": {"distance_from_the_site_Å": 0.2, "neighbours": {"N": {"count": 5, "shortest_Å": 1.91, "mean_Å": 2.1}, "Ta": {"count": 9, "shortest_Å": 2.89, "mean_Å": 3.19}}, "charge_e": 1.84, "volume_Å³": 8.6, "moment_μB": 0.0}, "at_the_start": {"neighbours": {"N": {"count": 6, "shortest_Å": 1.89, "mean_Å": 2.18}, "Ta": {"count": 8, "shortest_Å": 2.91, "mean_Å": 3.2}}, "charge_e": 1.93, "volume_Å³": 8.4, "moment_μB": 0.0, "atoms_near": "N 0.84 1.62 -0.48; N 1.70 -0.49 0.78; N -1.99 -0.51 -0.43; N -0.80 0.40 1.99; N 0.55 -0.73 -2.07; N -0.45 -2.07 1.69; Ta 2.55 -0.41 -1.35; Ta -2.64 0.90 1.08; Ta 0.91 -0.42 2.87; Ta 2.46 1.54 1.02; Ta -1.56 -0.77 -2.56; Ta -1.72 -2.61 0.19; N -0.14 -3.22 -0.92; N -1.68 2.83 1.09; N 1.53 1.56 2.81"}, "at_the_top": {"neighbours": {"N": {"count": 5, "shortest_Å": 1.94, "mean_Å": 2.14}, "Ta": {"count": 7, "shortest_Å": 2.67, "mean_Å": 3.13}}, "charge_e": 1.87, "volume_Å³": 8.8, "moment_μB": 0.0, "atoms_near": "N 1.28 1.13 0.93; N -0.59 -1.66 -0.88; N -0.90 -0.48 1.71; N 0.10 0.77 -2.05; N 2.26 -0.68 -1.12; Ta -2.42 -1.11 0.21; Ta 0.72 -1.25 -2.41; N -2.51 1.22 -0.38; Ta 2.08 1.40 -1.32; Ta 0.50 1.19 2.94; Ta -1.99 0.81 -2.43; N 0.96 3.10 -0.71; N -1.30 2.00 2.36; N 1.34 -2.52 1.82; Ta 3.07 0.36 1.68"}, "moving_most_across_the_top": "the guest", "at_the_end": {"neighbours": {"N": {"count": 5, "shortest_Å": 1.95, "mean_Å": 2.02}, "Ta": {"count": 8, "shortest_Å": 2.92, "mean_Å": 3.19}}, "charge_e": 1.95, "volume_Å³": 8.0, "moment_μB": 0.0}, "jump_Å": 2.74, "neighbours_left_behind": 9, "other_atoms_that_moved_over_1_Å": [], "band": [[0.0, 0.0], [0.3, 0.12], [0.7, 0.36], [1.1, 0.51], [1.6, 1.13], [2.0, 0.74], [2.5, -0.33], [2.7, -0.87]], "moved_with_spin": false, "rise_in_the_cell's_pressure_from_start_to_top_GPa": 0.98, "estimated_change_at_a_relaxed_volume_eV": {"barrier": 0.02}}}], "run_times": ["r²SCAN relaxations and elastic bands in our DFT code, for a hop into a vacancy, 8 runs (116 atoms): 27 to 61 s each on one H200.", "searches for lower electronic states, and single points in r²SCAN, PBEsol and RPBE, in our DFT code, 13 runs (116 to 117 atoms): 42 to 170 s each on one H200.", "a search for paths on the learned potential PET-MAD-S 1.6, 4 runs (116 atoms): 649 to 853 s each on 4 vCPUs (AMD EPYC).", "r²SCAN relaxations in our DFT code, of a guest on the host's site, 4 runs (117 atoms): 285 to 318 s each on 8 vCPUs (AMD EPYC, Intel Xeon).", "r²SCAN relaxation of an element's crystal in our DFT code, 2 runs (1 to 2 atoms): 11 to 12 s each on 8 vCPUs (AMD EPYC).", "PBEsol relaxation of an element's crystal in our DFT code, 2 runs (1 to 2 atoms): 8 s each on 8 vCPUs (AMD EPYC).", "RPBE relaxation of an element's crystal in our DFT code, 2 runs (1 to 2 atoms): 8 to 9 s each on 8 vCPUs (AMD EPYC).", "searches for lower electronic states, and single points in r²SCAN, PBEsol and RPBE, in our DFT code, 2 runs (117 atoms): 46 to 49 s each on one H100."]}